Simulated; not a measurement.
{"title": "A matched pair for the selective deposition of HfO₂: Hf(NMe₂)₄, with aniline as the inhibitor, on W(110) and on TiO₂", "precursor": "Hf(NMe₂)₄ [tetrakis(dimethylamido)hafnium]", "inhibitor": "aniline", "co-reactant": "H₂O [water]", "series": ["Selective deposition: Hf(NMe₂)₄ [tetrakis(dimethylamido)hafnium], after each inhibitor, on two surfaces. The first is bare W(110), and the second is amorphous TiO₂ with 4.1 OH per nm²", "Selective deposition: Hf(NMe₂)₄ [tetrakis(dimethylamido)hafnium], after aniline, on two surfaces. The first is bare W(110), and the second is each member in turn"], "method": "Plane-wave PAW DFT, on periodic slabs. Learned potentials quenched any glass and proposed the poses and paths, and r²SCAN+rVV10 refined the lowest, so it gives the structures, bond lengths and charges. The other functionals' energies are single points on those structures, with hybrids only where the slab has a gap. A lower pose or path may exist, and only a few sorts of first reaction were searched. On a layer those were up to three sorts at what is left of the surface, and one attack on the inhibitor.", "known_errors": "Such calculations failed our test of whether they predict a measured selectivity. A kinetic rule, which we fixed beforehand, turned their energies into a call of growth on one surface, on the other, or with no selectivity. It was right for 22 of 50 published cases (44%), where always saying “no selectivity” is right for 25. Of the 25 selective cases it got 6 and had 3 backwards, and it called 9 of the other 25 selective. Where all the functionals agreed it was right for 19 of 38. On 24 further cases it got 11, as does that same guess. This tests the slabs, the energies and that rule together, and says nothing of any one energy's accuracy. The simpler comparisons of rates that are given here weren't tested themselves, and neither they nor the methods' agreement should be read as a forecast of whether or where a film grows. Each surface is one small, ideal patch, which is taken to stay as it is. A rate is that of the most reactive site that was found, however scarce, so a face with few such sites can seem as reactive as one with many. Steps, grain boundaries, dirt, later reactions, the precursor's decomposition in the gas and the growth of nuclei are left out, so a ratio of first steps' rates isn't a film's selectivity. This method's transition states missed our check against measurements: r²SCAN+rVV10 put 18 of 19, mostly of small molecules on silicon and metals, lower against the gas than experiments do, and was off by 0.38 eV on average (76% of their mean size, or 3.7 decades in a rate at 250 °C), and rev-vdW-DF2 by 0.30 eV (59%). A second check judged r²SCAN+rVV10's mean errors by pass marks that we fixed beforehand. Its measurements are mostly of small molecules, and its desorptions mostly of weakly bound ones, near 200 K. The 55 free-energy barriers to desorption from metals were 22% off, mostly too high, which passes, but is no better than guessing one value for all (rev-vdW-DF2 was 30% off, mostly too low, and misses). Without Au and Ag r²SCAN+rVV10's error is 32%, which would miss. The 31 on bare oxides and graphite were 18% off, which passes (rev-vdW-DF2 was 29% off, and misses). The 20 prefactors of desorption were 1.5 decades off, mostly too high, which only just passes, but is no better than guessing one value for all. The 16 free-energy barriers to a first reaction on metals were 26% off, mostly too low, which misses (rev-vdW-DF2 was 26% off, mostly too low, and misses). The 14 free-energy barriers to a layer's decomposition on metals were 51% off, mostly too high, which misses, and is no better than guessing one value for all (rev-vdW-DF2 was 50% off, and misses). The worst was four times too high, in a perfect layer that left its fragments no free site, and 3 more layers gave no value. The 10 chances that a precursor reacts at a collision were 4.2 decades off, too high in 8, which misses, and is no better than guessing one value for all (rev-vdW-DF2 was 4.0 decades off, too high in 8, and misses). About half of those references are our estimates from the dose that saturates a face, whereas the calculation is for its best site. The 12 chances that H₂ or CH₄ reacts at a collision with a metal were 1.6 decades off, too high in 12, which passes (rev-vdW-DF2 was 1.0 decades off, too high in 10, and passes). The 43 full layers' densities were 27% off, which misses. On metals the outcome was right for 42 of 43 molecules that react on heating, and 18 of 27 that leave whole, which misses. Another 5 of its slowest cases hadn't ended. No rate was checked for a precursor of Mo, Ru or Hf, on a native oxide, or for any precursor on a layer.", "definitions": "Energies are electronic ones, in eV, with no zero-point term. A binding energy, a top and a reaction energy count from the surface and the molecule apart, and are negative where they lie lower. A reaction's top is its highest saddle, or what stands in for one, and its products may lie higher still. Its barrier is that top above the whole molecule's bound state, as it's given. No barrier was searched between that state and the gas or a path's start, so the desorption barrier is taken as the binding's size. A reaction's values are those of the site where its path was followed, and its product may lie lower at another. A table of the fastest reaction's rates takes each method's own fastest at each temperature. But on a layer each reaction's way in from the gas was followed too, and gives the top where it's the harder step. A layer's loss counts from the intact layer, with any co-reactant apart. It's that of one of the better-held molecules, so a weaker one may go sooner, and the last ones later. A method that has no value for it is given r²SCAN+rVV10's in the fates. Those and the uptakes are a freshly dosed layer's, before any co-reactant. A star marks what is bound to the surface, and ·H a molecule or ligand that has taken up a hydrogen.", "rates": {"about": "Rates are by transition-state theory, from each named method's energies on r²SCAN+rVV10's structures, with a value for each temperature. The spread is the range of the methods' logarithms. rev-vdW-DF2 and optB88-vdW are close kin, so their agreement shows little. Gases are ideal, with their translation, rigid rotation, symmetry number and spin. Calculated vibrations are r²SCAN+rVV10's harmonic ones, of the whole molecule and of the surface's light atoms that it engages. A small imaginary one counts as real, and any under 50 cm⁻¹ is raised to that. Estimated vibrations come from a rule of ours, which turns a gas's rigid motions into soft vibrations and is fitted to calculated ones, so their prefactors are only typical ones. On 919 calculated states, most of them outside that fit, it misses the free energy's thermal part by 12% on average (about 13-fold in a rate at 280 °C), and by far more with bulky ligands, so it's shifted to match a like calculated state where there is one. For a bulky precursor that is bonded or reacting on an insulator's layer, that shift instead comes from fits of ours to how tightly its structure is held, made on about 4,000 calculated states. With each face left out in turn, they miss those states' thermal part by 5% on average (about threefold in a rate at 250 °C). They're less sure in the most crowded states, and at a top that is no saddle. On a conductor's layer the same fits are used, and are less sure, since they were made on insulators. They're corrected there by half of their mean miss on the clean face, for that precursor or else for others. Every site is taken to cover 0.2 nm², to match the calculated one, to ignore its neighbours and to trap each molecule that strikes it while it's empty. Desorption follows from that by detailed balance. “At once” marks a constant over kT/h, about 10¹³ s⁻¹, where this theory fails and no spread is given. A reaction's rate is how fast an unreacted site is converted for good, if that were its only reaction. A product can fall back until its by-product leaves, or until a further step uses it up, which is assumed to take a second. Only the time that a site spends unreacted is counted, so a rate can exceed that step's. A layer's group that leaves as a molecule counts as lost only once it's in the gas. An H atom that splits off an arriving molecule on a metal is assumed not to return. The rate includes the wait for a molecule, so it can't exceed the collisions, and methods that all reach that limit may still differ on the barrier. Tunnelling, other conformers and a weakly bound molecule's free gliding are left out, so the spread isn't the whole error. These are single steps on an ideal face, and not rates of growth.", "celsius": [150, 250, 350], "pressures_Pa": {"precursor": 10, "inhibitor": 100, "co-reactant": 100}}, "surfaces": {"W(110)": {"is": "bare W(110)", "work_function_eV": {"r²SCAN+rVV10": 4.99}}, "TiO₂": {"is": "amorphous TiO₂ with 4.1 OH per nm²", "note": "This is one patch of 1.5 nm² of one glass, whose sites differ from each other and from other patches'. It has a hollow about 5 Å deep.", "slab's_band_edges_from_the_vacuum_eV": {"r²SCAN+rVV10": {"highest_filled": -7.82, "lowest_empty": -4.6}, "HSE06-D3(BJ)": {"highest_filled": -8.55, "lowest_empty": -4.15}}}}, "precursor_on_the_clean_surfaces": {"W(110)": {"cell": "1.13 nm², 64 atoms before the gas, 3×3 k-points and 510 eV", "whole_molecule": {"held_by": "3 bonds between its Hf and the face's W and 3 bonds between its N and the face's W", "shortest_distances_Å": {"its Hf to the face's W": 2.97, "its N to the face's W": 2.3}, "its_most_stretched_bond": "Hf–N, by 7%", "bader_charge_of_the_bound_molecule_e": -0.37, "binding_energy_eV": {"r²SCAN+rVV10": -4.02, "rev-vdW-DF2": -3.41, "optB88-vdW": -3.36, "spread": "0.66 eV (16%)"}, "vibrations": "calculated", "desorption": {"log10_prefactor_per_second_at_250_C": 23.8, "log10_rate_constant_per_second": {"r²SCAN+rVV10": [-23.7, -14.6, -8.5], "rev-vdW-DF2": [-16.6, -8.8, -3.6], "optB88-vdW": [-15.9, -8.3, -3.2], "spread": [7.8, 6.3, 5.3]}}}, "fastest_reaction_by_r²SCAN+rVV10_at_250_C": {"equation": "Hf(NMe₂)₄ → C₈H₂₃HfN₄* + H*, by C–H scission", "sort": "scission of one of its C–H bonds", "lengths_at_its_top_Å": {"C–H, parting": 1.48}, "bader_charge_of_the_gas's_atoms_at_its_end_e": -1.24, "vibrations": "calculated", "log10_prefactor_per_second_at_250_C": 13.2}, "other_reactions": [{"equation": "Hf(NMe₂)₄ → Hf(NMe₂)₃* + NMe₂*", "doubts": ["Some of these results are doubtful; see the notes after them."], "notes_on_the_results": {"doubts": ["At 250 °C its product mostly falls back.", "One of its bonds parts where no saddle was located, so its saddle is that of another stage."]}}]}, "TiO₂": {"cell": "1.46 nm², 117 atoms before the gas, 1×1 k-points and 540 eV", "whole_molecule": {"held_by": "2 bonds between its Hf and the face's O and 2 bonds between its N and the face's Ti", "shortest_distances_Å": {"its Hf to the face's O": 2.23, "its N to the face's Ti": 2.18}, "its_most_stretched_bond": "Hf–N, by 9%", "bader_charge_of_the_bound_molecule_e": 0.35, "binding_energy_eV": {"r²SCAN+rVV10": -2.51, "rev-vdW-DF2": -2.01, "optB88-vdW": -2.36, "HSE06-D3(BJ)": -2.49, "spread": "0.50 eV (20%)"}, "vibrations": "calculated", "desorption": {"log10_prefactor_per_second_at_250_C": 24.6, "log10_rate_constant_per_second": {"r²SCAN+rVV10": [-3.0, 2.3, 5.8], "rev-vdW-DF2": [2.9, 7.0, 9.8], "optB88-vdW": [-1.3, 3.6, 7.0], "HSE06-D3(BJ)": [-2.9, 2.4, 5.9], "spread": [5.9, 4.7, 4.0]}}}, "fastest_reaction_by_r²SCAN+rVV10_at_250_C": {"equation": "O–H* + Hf(NMe₂)₄ → O–Hf(NMe₂)₃* + HNMe₂", "sort": "exchange of its NMe₂ with the face's O–H", "lengths_at_its_top_Å": {"O–H, parting": 1.0, "H–N, forming": 1.8, "Hf–O, forming": 2.43}, "reaction_energy_with_the_by_product_in_the_gas_eV": {"r²SCAN+rVV10": -1.97, "rev-vdW-DF2": -1.65, "optB88-vdW": -1.91, "HSE06-D3(BJ)": -2.11, "spread": "0.46 eV (23%)"}, "desorption_barrier_of_the_by_product_eV": {"r²SCAN+rVV10": 1.4, "rev-vdW-DF2": 1.25, "optB88-vdW": 1.41, "HSE06-D3(BJ)": 1.38, "spread": "0.16 eV (11%)"}, "vibrations": "calculated", "log10_prefactor_per_second_at_250_C": 14.7}, "other_reactions": [{"equation": "Hf(NMe₂)₄ → Hf(NMe₂)₃* + NMe₂*", "notes_on_the_results": {"doubts": ["At 250 °C its product mostly falls back."]}}]}}, "inhibitor_on_the_clean_surfaces": {"W(110)": {"cell": "1.13 nm², 64 atoms before the gas, 3×3 k-points and 510 eV", "whole_molecule": {"held_by": "10 bonds between its C and the face's W and 1 bond between its N and the face's W", "shortest_distances_Å": {"its C to the face's W": 2.19, "its N to the face's W": 2.28}, "its_most_stretched_bond": "C–C, by 6%", "bader_charge_of_the_bound_molecule_e": -1.12, "binding_energy_eV": {"r²SCAN+rVV10": -3.68, "rev-vdW-DF2": -3.2, "optB88-vdW": -2.91, "spread": "0.77 eV (21%)"}, "vibrations": "calculated", "desorption": {"log10_prefactor_per_second_at_250_C": 19.5, "log10_rate_constant_per_second": {"r²SCAN+rVV10": [-24.6, -16.1, -10.4], "rev-vdW-DF2": [-18.8, -11.5, -6.5], "optB88-vdW": [-15.3, -8.7, -4.2], "spread": [9.3, 7.4, 6.2]}}}, "fastest_reaction_by_r²SCAN+rVV10_at_250_C": {"equation": "aniline → NHPh* + H*, by N–H scission", "doubts": ["Some of these results are doubtful; see the notes after them."], "sort": "scission of its N–H bond", "lengths_at_its_top_Å": {"N–H, parting": 1.38}, "bader_charge_of_the_gas's_atoms_at_its_end_e": -1.82, "reaction_energy_eV": {"r²SCAN+rVV10": -3.94, "rev-vdW-DF2": -3.4, "optB88-vdW": -3.14, "spread": "0.80 eV (20%)"}, "vibrations": "calculated", "log10_prefactor_per_second_at_250_C": 13.5, "notes_on_the_results": {"doubts": ["By r²SCAN+rVV10 at 250 °C its H could return within a second, so its rate holds only if that H is carried off.", "Its reaction energy is that of a lower form of the product, to which no way was calculated."]}}, "other_reactions": [{"equation": "aniline → C₆H₆N* + H*, by C–H scission", "r²SCAN+rVV10": {"reaction_energy_eV": -3.82}}]}, "TiO₂": {"cell": "1.46 nm², 117 atoms before the gas, 1×1 k-points and 540 eV", "whole_molecule": {"held_by": "1 bond between its N and the face's Ti", "shortest_distances_Å": {"its N to the face's Ti": 2.33}, "bader_charge_of_the_bound_molecule_e": 0.12, "binding_energy_eV": {"r²SCAN+rVV10": -1.3, "rev-vdW-DF2": -1.12, "optB88-vdW": -1.36, "HSE06-D3(BJ)": -1.45, "ωB97M-V": -1.37, "spread": "0.33 eV (25%)"}, "vibrations": "calculated", "desorption": {"log10_prefactor_per_second_at_250_C": 17.9, "log10_rate_constant_per_second": {"r²SCAN+rVV10": [3.9, 6.6, 8.4], "rev-vdW-DF2": [6.1, 8.4, 9.9], "optB88-vdW": [3.3, 6.1, 8.0], "HSE06-D3(BJ)": [2.2, 5.2, 7.2], "ωB97M-V": [3.1, 5.9, 7.8], "spread": [3.9, 3.2, 2.7]}}}, "fastest_reaction_by_r²SCAN+rVV10_at_250_C": {"equation": "OH* + aniline → NHPh* + H₂O", "sort": "condensation of its N–H with the face's O–H group", "lengths_at_its_top_Å": {"N–H, parting": 1.33, "H–O, forming": 1.2, "Ti–N, forming": 2.13}, "reaction_energy_with_the_by_product_in_the_gas_eV": {"r²SCAN+rVV10": 0.05, "rev-vdW-DF2": 0.08, "optB88-vdW": -0.09, "HSE06-D3(BJ)": -0.19, "ωB97M-V": 0.05, "spread": "0.27 eV"}, "desorption_barrier_of_the_by_product_eV": {"r²SCAN+rVV10": 0.86, "rev-vdW-DF2": 0.71, "optB88-vdW": 0.77, "HSE06-D3(BJ)": 0.79, "ωB97M-V": 0.84, "spread": "0.15 eV (17%)"}, "vibrations": "calculated", "log10_prefactor_per_second_at_250_C": 12.6}, "other_reactions": [{"equation": "aniline → aniline*, which only swaps a proton with the face", "doubts": ["Some of these results are doubtful; see the notes after them."], "r²SCAN+rVV10": {"reaction_energy_eV": -1.22}, "notes_on_the_results": {"doubts": ["At 250 °C its product mostly falls back.", "Its saddle is very loose, or another motion's.", "Bonds other than its own changed too, and the energies include that.", "Its product is the whole molecule again, so its energy is no scission's, and its rate is only that of the swap."]}}]}}, "inhibitor_layers": {"W(110)": {"form": "a layer of C₆H₆N from aniline, held by N–W and C–W bonds (aniline → C₆H₆N* + ½ H₂)", "molecules_in_the_cell": 4, "molecules_per_nm2": 2.7, "height_Å": 3.5, "bonds_to_the_face": {"N–W": {"for_each_molecule": 2.0, "mean_Å": 2.21}, "C–W": {"for_each_molecule": 6.0, "mean_Å": 2.4}}, "share_of_the_face_hidden_from_above": 0.9, "widest_opening_with_one_missing_Å": 4.2, "energy_of_adding_the_first_eV": {"r²SCAN+rVV10": -3.16, "rev-vdW-DF2": -2.84, "optB88-vdW": -2.62, "spread": "0.54 eV (17%)"}, "loss_by_H₂O": {"equation": "C₆H₆N* + H₂O → aniline + OH*", "doubts": ["Some of these results are doubtful; see the notes after them."], "note": "In r²SCAN+rVV10 its top is crossed far faster than this, and the rate is set by the escape of what leaves.", "vibrations": "calculated", "notes_on_the_results": {"doubts": ["The layer is crowded, in that its weakest molecule gains 1.6 eV less than a lone one in r²SCAN+rVV10. Any one molecule's loss can relieve that, so a fast loss may only thin the layer."]}}}, "TiO₂": {"form": "a layer of C₆H₆N from aniline, held by N–Ti bonds, in place of some of the face's OH (aniline + OH* → C₆H₆N* + H₂O)", "molecules_in_the_cell": 4, "molecules_per_nm2": 2.7, "height_Å": 3.8, "bonds_to_the_face": {"N–Ti": {"for_each_molecule": 1.2, "mean_Å": 2.01}}, "hydrogen_bonds": {"its N–H to the face's O": {"for_each_molecule": 0.2}}, "share_of_the_face_hidden_from_above": 0.73, "widest_opening_from_above_Å": 3.9, "widest_opening_with_one_missing_Å": 6.5, "face's_protons_left_in_the_cell": {"O–H": 2}, "energy_of_adding_the_first_eV": {"r²SCAN+rVV10": 0.05, "rev-vdW-DF2": 0.08, "optB88-vdW": -0.09, "HSE06-D3(BJ)": -0.2, "spread": "0.28 eV"}, "loss_by_heat": {"equation": "C₆H₆N* + H* → aniline", "doubts": ["The step C₆H₆N* + H* → aniline uses up a cell's 2 remaining acidic H, so by itself it can take at most 2 of its 4 molecules, and only thins the layer.", "Some of these results are doubtful; see the notes after them."], "note": "In r²SCAN+rVV10 its top is crossed far faster than this, and the rate is set by the escape of what leaves.", "reaction_energy_with_the_by_product_adsorbed_eV": {"r²SCAN+rVV10": -0.29, "rev-vdW-DF2": -0.25, "optB88-vdW": -0.29, "HSE06-D3(BJ)": -0.29, "spread": "0.04 eV (14%)"}, "reaction_energy_with_the_by_product_in_the_gas_eV": {"r²SCAN+rVV10": 1.14, "rev-vdW-DF2": 0.97, "optB88-vdW": 1.19, "HSE06-D3(BJ)": 1.33, "spread": "0.36 eV (32%)"}, "vibrations": "calculated", "log10_rate_per_molecule_per_second": {"r²SCAN+rVV10": [2.7, 5.7, 7.6], "rev-vdW-DF2": [5.3, 7.7, 9.1], "optB88-vdW": [2.2, 5.2, 7.3], "HSE06-D3(BJ)": [0.4, 3.8, 6.1], "spread": [4.9, 3.9, 3.0]}, "notes_on_the_results": {"doubts": ["The layer is crowded, in that its weakest molecule gains 0.3 eV less than a lone one in r²SCAN+rVV10. Any one molecule's loss can relieve that, so a fast loss may only thin the layer."]}}, "loss_by_H₂O": {"equation": "C₆H₆N* + H₂O → aniline + OH*", "doubts": ["Some of these results are doubtful; see the notes after them."], "vibrations": "calculated", "notes_on_the_results": {"doubts": ["Another proposed path, which might be lower, came to nothing in DFT.", "The layer is crowded, in that its weakest molecule gains 0.3 eV less than a lone one in r²SCAN+rVV10. Any one molecule's loss can relieve that, so a fast loss may only thin the layer."]}}, "notes_on_the_results": {"doubts": ["At 200 °C, with the inhibitor at 100 Pa and what it gives off at 0.1 Pa, this layer's free energy is about 0.9 eV a cell above that of a layer of 1 molecule, by r²SCAN+rVV10 and a lone molecule's thermal terms. So it would fill only with more of the inhibitor, or less of that gas."]}}}, "precursor_on_a_full_layer": {"W(110)": {"whole_molecule": {"held_by": "no bond or hydrogen bond, going by distances", "shortest_distances_Å": {"its H to an inhibitor's H": 2.1}, "height_of_its_Hf_above_the_undisturbed_layer's_highest_heavy_atom_Å": 1.7, "bader_charge_of_the_bound_molecule_e": -0.01, "binding_energy_eV": {"r²SCAN+rVV10": -0.97, "rev-vdW-DF2": -0.82, "optB88-vdW": -1.12, "spread": "0.30 eV (31%)"}, "vibrations": "estimated", "desorption": {"log10_prefactor_per_second_at_250_C": 19.1, "log10_rate_constant_per_second": {"r²SCAN+rVV10": [8.8, 10.8, 12.1], "rev-vdW-DF2": [10.6, 12.3, "at once"], "optB88-vdW": [7.1, 9.4, 11.0], "spread": [3.5, 2.9, null]}}}, "fastest_reaction_by_r²SCAN+rVV10_at_250_C": {"equation": "Hf(NMe₂)₄ → C₈H₂₃HfN₄* + H*, by C–H scission", "doubts": ["Some of these results are doubtful; see the notes after them."], "sort": "scission of one of its C–H bonds", "lengths_at_its_top_Å": {"C–H, parting": 1.63}, "reaction_energy_eV": {"r²SCAN+rVV10": -0.86, "rev-vdW-DF2": -0.47, "optB88-vdW": -0.64, "spread": "0.39 eV (45%)"}, "vibrations": "estimated", "log10_prefactor_per_second_at_250_C": 11.6, "notes_on_the_results": {"doubts": ["By r²SCAN+rVV10 at 250 °C its H could return within a second, so its rate holds only if that H is carried off.", "Its saddle wasn't followed down to the reactants and the products.", "The search moved inhibitors by up to 1.9 Å across the face, and the energies include that. No barrier to those moves was calculated, so the layer may block more than this shows."]}}, "other_reactions": [{"equation": "Hf(NMe₂)₄ → Hf(NMe₂)₃* + NMe₂*", "doubts": ["Some of these results are doubtful; see the notes after them."], "r²SCAN+rVV10": {"reaction_energy_eV": -0.54}, "notes_on_the_results": {"doubts": ["At 250 °C its product mostly falls back.", "The search moved inhibitors by up to 2.3 Å across the face, and the energies include that. No barrier to those moves was calculated, so the layer may block more than this shows."]}}, {"equation": "[C₆H₅N]H* + Hf(NMe₂)₄ → [C₆H₅N]Hf(NMe₂)₃* + HNMe₂, where the inhibitor's group is in square brackets", "r²SCAN+rVV10": {"reaction_energy_with_the_by_product_in_the_gas_eV": -0.62}}]}, "TiO₂": {"note": "These take the layer as given, though r²SCAN+rVV10 doesn't show it to stay at 150 or 250 or 350 °C.", "cell": "1.46 nm², with 161 atoms in the slab and its layer, 1×1 k-points and a cutoff of 540 eV", "not_searched": ["The clean face's reaction Hf(NMe₂)₄ → Hf(NMe₂)₃* + NMe₂* wasn't searched here."], "whole_molecule": {"held_by": "bonding of its N to the face's Ti and bonding of its Hf to the face's O", "shortest_distances_Å": {"its Hf to the face's O": 2.24, "its N to the face's Ti": 2.11}, "height_of_its_Hf_above_the_undisturbed_layer's_highest_heavy_atom_Å": -1.8, "bader_charge_of_the_bound_molecule_e": 0.21, "binding_energy_eV": {"r²SCAN+rVV10": -2.31, "rev-vdW-DF2": -1.92, "optB88-vdW": -2.49, "HSE06-D3(BJ)": -2.28, "spread": "0.57 eV (25%)"}, "vibrations": "estimated", "desorption": {"log10_prefactor_per_second_at_250_C": 24.0, "log10_rate_constant_per_second": {"r²SCAN+rVV10": [-2.3, 2.8, 6.2], "rev-vdW-DF2": [2.4, 6.5, 9.3], "optB88-vdW": [-4.4, 1.0, 4.7], "HSE06-D3(BJ)": [3.0, 6.4]}}}, "fastest_reaction_by_r²SCAN+rVV10_at_250_C": {"equation": "O–H* + Hf(NMe₂)₄ → O–Hf(NMe₂)₃* + HNMe₂", "doubts": ["Some of these results are doubtful; see the notes after them."], "sort": "exchange of its NMe₂ with the face's O–H", "lengths_at_its_top_Å": {"O–H, parting": 1.09, "H–N, forming": 1.47, "Hf–O, forming": 2.43}, "reaction_energy_with_the_by_product_in_the_gas_eV": {"r²SCAN+rVV10": -0.66, "rev-vdW-DF2": -0.46, "optB88-vdW": -0.82, "HSE06-D3(BJ)": -0.66, "spread": "0.36 eV (55%)"}, "desorption_barrier_of_the_by_product_eV": {"r²SCAN+rVV10": 1.55, "rev-vdW-DF2": 1.36, "optB88-vdW": 1.56, "HSE06-D3(BJ)": 1.54, "spread": "0.20 eV (13%)"}, "vibrations": "calculated and estimated", "log10_prefactor_per_second_at_250_C": 13.5, "notes_on_the_results": {"doubts": ["The search drew one of the face's own O atoms 2.1 Å up in the products, and the energies include that. No barrier to that was calculated.", "Other bonds changed too, or an inhibitor was pushed up, and the energies include that."]}}, "other_reactions": [{"equation": "[C₆H₅N]H* + Hf(NMe₂)₄ → [C₆H₅N]Hf(NMe₂)₃* + HNMe₂, where the inhibitor's group is in square brackets", "r²SCAN+rVV10": {"reaction_energy_with_the_by_product_in_the_gas_eV": -0.86}}]}}, "precursor_on_a_layer_with_one_molecule_missing": {"W(110)": {"whole_molecule": {"held_by": "hydrogen bonding of its N to an inhibitor's H", "shortest_distances_Å": {"its N to an inhibitor's H": 2.35}, "height_of_its_Hf_above_the_undisturbed_layer's_highest_heavy_atom_Å": 2.6, "bader_charge_of_the_bound_molecule_e": -0.05, "binding_energy_eV": {"r²SCAN+rVV10": -1.08, "rev-vdW-DF2": -0.88, "optB88-vdW": -1.17, "spread": "0.29 eV (27%)"}, "vibrations": "estimated", "desorption": {"log10_prefactor_per_second_at_250_C": 19.1, "log10_rate_constant_per_second": {"r²SCAN+rVV10": [7.6, 9.8, 11.3], "rev-vdW-DF2": [10.0, 11.7, 12.9], "optB88-vdW": [6.4, 8.9, 10.5], "spread": [3.6, 2.8, 2.4]}}}, "fastest_reaction_by_r²SCAN+rVV10_at_250_C": {"equation": "[C₆H₅N]H* + Hf(NMe₂)₄ → [C₆H₅N]Hf(NMe₂)₃* + HNMe₂, where the inhibitor's group is in square brackets", "sort": "an attack at the inhibitor's own N–H", "lengths_at_its_top_Å": {"N–H, parting": 1.43, "H–N, forming": 1.23, "Hf–N, forming": 3.92}, "reaction_energy_with_the_by_product_in_the_gas_eV": {"r²SCAN+rVV10": -1.25, "rev-vdW-DF2": -0.98, "optB88-vdW": -1.15, "spread": "0.27 eV (22%)"}, "desorption_barrier_of_the_by_product_eV": "The products lie under 0.1 eV higher apart than where the path ended, which may be a strained state.", "vibrations": "estimated", "log10_prefactor_per_second_at_250_C": 11.6}, "other_reactions": [{"equation": "Hf(NMe₂)₄ → C₈H₂₃HfN₄* + H*, by C–H scission", "r²SCAN+rVV10": {"reaction_energy_eV": -1.73}}]}, "TiO₂": {"note": "These take the layer as given, though r²SCAN+rVV10 doesn't show it to stay at 150 or 250 or 350 °C.", "cell": "1.46 nm², with 150 atoms in the slab and its layer, 1×1 k-points and a cutoff of 540 eV", "not_searched": ["The clean face's reaction Hf(NMe₂)₄ → Hf(NMe₂)₃* + NMe₂* wasn't searched here."], "whole_molecule": {"held_by": "bonding of its Hf to the face's O, bonding of its N to the face's Ti and hydrogen bonding of its N to an inhibitor's H", "shortest_distances_Å": {"its N to an inhibitor's H": 2.38, "its N to the face's Ti": 2.11, "its Hf to the face's O": 2.15}, "height_of_its_Hf_above_the_undisturbed_layer's_highest_heavy_atom_Å": -1.7, "bader_charge_of_the_bound_molecule_e": 0.24, "binding_energy_eV": {"r²SCAN+rVV10": -2.28, "rev-vdW-DF2": -1.94, "optB88-vdW": -2.43, "HSE06-D3(BJ)": -2.29, "spread": "0.49 eV (21%)"}, "vibrations": "estimated", "desorption": {"log10_prefactor_per_second_at_250_C": 23.2, "log10_rate_constant_per_second": {"r²SCAN+rVV10": [-2.6, 2.4, 5.7], "rev-vdW-DF2": [1.5, 5.6, 8.4], "optB88-vdW": [-4.4, 0.9, 4.5], "HSE06-D3(BJ)": [-2.8, 2.2, 5.6], "spread": [5.9, 4.7, 3.9]}}}, "other_reactions": [{"equation": "[C₆H₅N]H* + Hf(NMe₂)₄ → [C₆H₅N]Hf(NMe₂)₃* + HNMe₂, where the inhibitor's group is in square brackets", "doubts": ["Some of these results are doubtful; see the notes after them."], "r²SCAN+rVV10": {"reaction_energy_with_the_by_product_in_the_gas_eV": -0.83}, "notes_on_the_results": {"doubts": ["Other bonds changed too, or an inhibitor was pushed up, and the energies include that."]}}]}}, "comparison": {"about": "These are calculated steps on ideal slabs, and no forecast of whether or where a film grows, even where the methods agree. A rule that we built on such steps called 22 of 50 published cases of selective deposition rightly (44%), where always saying “no selectivity” gets 25. What follows comes from the same states as the rates above. The precursor's uptake is how often an empty site gains it for at least a second. Where the bound molecule stays that long, every collision is assumed to count, less any that a calculated saddle before that state turns back. Otherwise it's the collisions times the chance of its likeliest reaction that leaves its central atom there. It has a range where a product can fall back or carry that atom off, or where the whole molecule, if it ignored its neighbours, would fill most sites but leaves within a second, as the further step that uses that state up takes a second or no time. Where r²SCAN+rVV10 has a by-product leave within that second, its calculated exit is the further step, and gives no range. By our own criterion the inhibitor stays where a lone molecule takes the layer's form within 100 s at 100 Pa, and then can't return to the gas within a second. A form that loses an H to a metal, or an acidic one to a bare metallic nitride's N or a metal's adsorbed O (whose hop to the metal is assumed), stays instead unless it's over 0.2 eV uphill in free energy, with that H adsorbed or gone as H₂ at 0.1 Pa, and always where we lack the H's energy. The layer is then taken to be complete, unless heat removes one of its molecules, or takes one over the top of a scission on a metal (other than a β hydrogen's), within a second, which may only thin it, and the precursor then has no rate. Nor has it where a form that wouldn't last crosses such a top, or loses one of two fragments other than H, sooner than it returns to the gas. Otherwise, where no form stays the surface is taken to be clean, though a few molecules may still break there, and where only another form does, whose layer wasn't calculated, the precursor has no rate. A layer is full by our own cut-off on what a further molecule gains, and a missing molecule's site is as it was before the inhibitor came. Further bonds, cross-links and reactions of a molecule's leftover ligands are left out, and only a few sorts of loss were searched. A form that has given off a by-product is assumed not to return, though on a hydroxylated oxide it might, by taking a neighbouring OH's proton.", "the_inhibitor's_fate": {"W(110)": {"note": "These leave out its decomposition, which has no calculated rate.", "r²SCAN+rVV10": ["stays unless it decomposes", "stays unless it decomposes", "stays unless it decomposes"], "rev-vdW-DF2": ["stays unless it decomposes", "stays unless it decomposes", "stays unless it decomposes"], "optB88-vdW": ["stays unless it decomposes", "stays unless it decomposes", "stays unless it decomposes"]}, "TiO₂": {"r²SCAN+rVV10": ["is thinned by heat", "is thinned by heat", "is thinned by heat"], "rev-vdW-DF2": ["is thinned by heat", "is thinned by heat", "is thinned by heat"], "optB88-vdW": ["is thinned by heat", "is thinned by heat", "is thinned by heat"], "HSE06-D3(BJ)": ["is thinned by heat", "is thinned by heat", "is thinned by heat"], "ωB97M-V": ["is thinned by heat", "is thinned by heat", "is thinned by heat"]}}, "log10_of_the_precursor's_uptake_on_W(110)_over_that_on_TiO₂": {"without the inhibitor": {"r²SCAN+rVV10": [0.0, 0.0, 0.0], "rev-vdW-DF2": [0.0, 0.0, 0.0], "optB88-vdW": [0.0, 0.0, 0.0], "spread": [0.0, 0.0, 0.0]}}, "at_250_C": {"the inhibitor": "By r²SCAN+rVV10, on W(110) the inhibitor stays unless it decomposes, and on TiO₂ it is thinned by heat. On W(110) no rate is given for the layer's loss by heat. On TiO₂ heat removes a better-held molecule of the layer in about 10^-6 s (C₆H₆N* + H* → aniline, +1.1 eV), but that uses up the acidic H, and so only thins it. What that leaves can differ from the calculated gap. On TiO₂ H₂O removes a better-held molecule of the layer in very roughly 10^-4 s (C₆H₆N* + H₂O → aniline + OH*, -0.2 eV). What that leaves can differ from the calculated gap.", "without the inhibitor": "By r²SCAN+rVV10, on W(110) the precursor binds by 4.0 eV and stays, and is assumed to be taken up at every collision, which is an upper limit, as any barrier on its way in is left out. On TiO₂ the precursor is taken up by reacting (O–H* + Hf(NMe₂)₄ → O–Hf(NMe₂)₃* + HNMe₂), at about 10^4 s⁻¹. Its calculated uptake is within tenfold on the two by all 3 methods. It's over 1 s⁻¹ on both by all 3 methods."}}}